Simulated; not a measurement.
{"formula": "Y4W2Si3C3", "space_group": "C2/c", "property": "plasma frequency and Fermi velocity", "method": {"name": "r²SCAN", "program": "The DFT code and BoltzTraP2 26.3.1", "known_error": "In our tests on 28 metals, its plasma frequencies missed the measured ones by 13% in the median and were mostly too high, most of all in the magnets Fe and FeSn, at 1.7 and 2.6 times the measured."}, "notes": ["BoltzTraP2 interpolated the bands from 1024 irreducible k-points. The sums over the Fermi surface are at 300 K, without spin–orbit coupling. The plasma frequency is Drude's, unscreened. All electrons are taken to have one mean free path λ, which isn't calculated. Correlations that make electrons heavier are left out."], "structure": {"cell": {"a": 10.14, "b": 5.932, "c": 13.765, "beta": 104.59}, "sites": [["Y", "8f", 0.1186, 0.0736, 0.1063], ["Y", "8f", 0.2086, 0.0906, 0.3934], ["W", "8f", 0.0644, 0.41, 0.9232], ["Si", "4e", 0, 0.819, 0.25], ["Si", "8f", 0.1196, 0.4686, 0.2477], ["C", "4c", 0.25, 0.25, 0], ["C", "8f", 0.0744, 0.277, 0.4999]], "relaxed_in": "r²SCAN", "starting_structure": "a calculated one from the Open Quantum Materials Database"}, "values": {"plasma_frequency_eV": 2.2, "rms_fermi_velocity_1e5_m_per_s": 2.86, "resistivity_times_mean_free_path_1e-16_ohm_m2": 31.9, "lowest_plasma_frequency_eV": 1.94, "highest_plasma_frequency_eV": 2.37, "resistivity_times_mean_free_path_along_best_axis_1e-16_ohm_m2": 28.0, "resistivity_times_mean_free_path_along_worst_axis_1e-16_ohm_m2": 37.9}, "ground_state": {"method": "r²SCAN", "program": "dft", "energy_above_hull_meV_per_atom": 66, "magnetic_order": "none"}, "notes_on_the_results": {"notes": ["The plasma frequency is 2.37 eV at 6° from the normal to the bc plane, 2.26 along b and 1.94 at 6° from c, with a root mean square of 2.20. On their own k-mesh, these sums have 0.38 states per eV and atom at the Fermi level.", "The resistivity times λ is 28.0 × 10⁻¹⁶ Ω m² at 2° from the normal to the bc plane, 31.2 along b and 37.9 at 2° from c, with a harmonic mean of 31.9."]}, "run_times": {"this_property": ["r²SCAN single point with band energies, 7 runs (24 atoms, 120 k-points): from 36 s (bands at 148 k-points) to 2.3 min (bands at 1,024 k-points) on 16 vCPUs, summing to 8.8 min.", "BoltzTraP2, band interpolation and Boltzmann transport, 4 runs (24 atoms, 10 bands): from 2 s (57 irreducible k-points) to 6 s (1,024 irreducible k-points) on 4 vCPUs (AMD EPYC), summing to 14 s.", "Together these used 2.4 vCPU-hours."]}}